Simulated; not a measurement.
{"material": "amorphous SiO₂/largely crystalline HfO₂ with an oxide layer of 50% Al and 50% Eu", "family": "dipole layers between amorphous silica and largely crystalline hafnia", "design": {"dopant": "Eu", "codopant": "Al", "share": 50}, "added_cations_1e14_per_cm2": {"Al": 3.63, "Eu": 3.63}, "method": "Learned potentials made this structure. NEP89 quenched the two films, and PET-MAD relaxed them, and then, with every mass set to 25 u, melted the middle of the stack at 5000 K, held it at 3200 K for 4.5 ps, cooled it to 1400 K in 9 ps and then to 100 K, and relaxed it. r²SCAN in VASP at 420 eV (PAW, Γ point, dipole correction) then relaxed it for up to 12 steps, towards 0.12 eV/Å. Atoms tagged 0 stayed where the potentials put them, and those tagged 2 moved as one body. A threshold shift is the vacuum step of a blank, which is the same stack with a layer of HfO₂, less this stack's. The learned potential is poor for open 4f shells, so it melted Y in place of Eu, and only the DFT relaxation tells the two apart. There Eu is trivalent, with its 4f electrons held in the core, so their levels are left out of the gap. Our DFT code has no PAW file of Eu, Gd or Yb with 4f in the core, so VASP calculated these cells. The undoped ones are our DFT code's.", "check_against_measurements": "This method missed its check: for six elements, differences between mean shifts were 0.32 V off, where 0.25 was allowed and predicting no change gives 0.44. That supports a large change's direction, and not its size. The other quantities are unchecked. Measured with Al alone, in other stacks: +40 mV for each 10¹⁴/cm² (Suarez-Segovia et al., IEEE Electron Device Letters), and +0.12 V for 0.56 nm of its oxide (Zheng et al., IEEE Transactions on Electron Devices, 2022). No measured shift was compared for Eu.", "limits": "There is no silicon channel, gate metal or fixed charge, and the layer was put at the interface by hand. The potentials have no explicit long-range electrostatics. PET-MAD's energies favour large dipoles more than r²SCAN's do, so it probably exaggerates differences between layers. The slab's free faces can set its gap. The melt's height is fixed by an assumed volume for each oxide, which the added thickness mostly repeats.", "note": "This is one small glass. Its step scatters from glass to glass by 0.6 to 1.2 V, depending on the layer, so only the mean of many is a prediction. A state's shares are of its weight inside VASP's PAW spheres, and another division would give other shares.", "zero_of_the_shifts": "The blank only adds HfO₂ to HfO₂, which should shift nothing, yet its vacuum step lies 0.26 ± 0.05 V from that of the stack with no layer, for an unknown cause. So the zero of these shifts is unsure by about that much, and those from the blank were mostly more negative than the measured ones. This layer's mean shift is negative from the blank and positive from the stack with no layer, so the calculation doesn't show which way it moves a threshold.", "threshold_shift_of_all_cells_V": {"mean": -0.202, "standard_error": 0.072, "cells": 128, "mean_from_the_stack_with_no_layer": 0.062}, "r2SCAN": {"vacuum_step_hafnia_less_silica_eV": -0.639, "slab_gap_eV": 4.353, "highest_filled_state_shares": {"O": 0.94, "Si": 0.0, "Hf": 0.06, "Eu": 0.0, "Al": 0.0}, "lowest_empty_state_shares": {"O": 0.14, "Si": 0.0, "Hf": 0.79, "Eu": 0.07, "Al": 0.0}, "threshold_shift_V": -1.222, "largest_force_left_eV_per_angstrom": 0.097, "dopants": {"Al": {"effective_coordination_number": 3.97, "oxygen_bond_angstrom": 1.771, "share_of_its_oxygens_on_Si": 0.21, "share_of_its_oxygens_on_Hf": 0.71}, "Eu": {"effective_coordination_number": 5.7, "oxygen_bond_angstrom": 2.345, "share_of_its_oxygens_on_Si": 0.05, "share_of_its_oxygens_on_Hf": 0.9}}, "Si_O_Si_bridges": 45, "oxygens_on_one_Si": 6, "O_O_bonds": 0}, "structure_from_the_learned_potentials": {"cell_angstrom": [10.5, 10.5, 29.0], "elements": "O O O O Si O Si O O O O O Si O O Si Si Si O Si Si O O O Si O Si O O Si O O O Si O O O O O Si Si O O Si O O O O O Si Si O O O O O O Si Si O Si O O O Si Si O O Si O O Si O Hf Hf O O O O O O O O O O O O Hf O O Hf Hf O O O Hf Hf O O Hf O Hf Hf O Hf Hf Hf Hf O O Hf O Hf O O O O O O O O O O Hf O O O O Hf Hf Hf Hf O O O O Hf O Hf O O Hf O O O O Eu O O Al O O O Eu Al O Al O O Al O Eu O Eu", "tags": "01001111001000010100011011110001001000001110110010001011111100011010110121211222221112211222122211121112112111222212111121112122211212222221211111111111111111111111", "positions_angstrom": [[7.958, 3.794, 7.8], [6.196, 8.537, 10.178], [5.118, 6.359, 5.5], [9.864, 5.05, 6.249], [2.818, 9.866, 9.642], [0.707, 2.918, 9.863], [3.455, 4.312, 11.203], [6.473, 10.1, 12.275], [9.252, 0.925, 7.951], [0.346, 1.408, 5.818], [4.78, 3.538, 11.863], [6.62, 9.999, 7.814], [1.799, 3.466, 8.762], [5.679, 4.941, 7.589], [5.818, 0.955, 5.641], [1.19, 8.387, 11.74], [1.825, 1.175, 6.496], [6.07, 8.592, 11.791], [1.164, 7.209, 6.707], [4.845, 2.131, 6.192], [5.746, 4.946, 5.956], [6.437, 3.544, 9.859], [6.879, 2.188, 12.151], [1.703, 10.051, 6.502], [0.922, 1.458, 10.564], [1.265, 6.186, 15.527], [7.996, 6.246, 12.02], [7.116, 4.869, 11.996], [5.318, 7.782, 7.83], [0.31, 5.913, 7.281], [3.46, 8.271, 6.155], [2.322, 3.966, 12.244], [8.858, 8.914, 8.98], [5.643, 9.071, 8.763], [5.246, 0.438, 15.576], [2.117, 8.838, 8.58], [7.311, 4.863, 5.491], [4.976, 3.59, 5.44], [1.847, 2.175, 7.784], [2.095, 8.552, 6.982], [9.474, 7.499, 9.593], [0.244, 0.652, 14.745], [7.803, 0.58, 10.196], [9.296, 1.217, 6.322], [9.165, 6.059, 13.1], [3.132, 3.882, 9.647], [4.357, 10.012, 9.081], [9.771, 6.56, 8.306], [8.462, 6.621, 10.509], [6.4, 3.652, 8.273], [5.002, 7.804, 6.23], [8.697, 2.614, 5.746], [0.243, 7.782, 10.575], [8.28, 0.032, 5.772], [10.375, 0.279, 10.143], [8.938, 0.652, 12.576], [3.846, 5.906, 11.266], [9.038, 0.026, 9.269], [7.546, 0.736, 11.789], [2.024, 7.279, 12.59], [6.719, 10.214, 6.177], [3.318, 1.574, 5.918], [5.481, 2.404, 7.702], [0.862, 1.635, 12.147], [9.859, 10.288, 13.596], [8.514, 4.124, 6.304], [2.339, 0.883, 9.938], [6.064, 8.851, 5.552], [6.354, 3.571, 11.448], [4.566, 8.283, 12.332], [1.253, 4.799, 8.013], [3.613, 6.935, 12.509], [6.228, 2.319, 21.736], [6.096, 0.545, 17.653], [7.693, 2.317, 23.129], [5.015, 0.47, 19.664], [3.66, 4.438, 19.05], [0.975, 5.82, 21.74], [0.976, 9.324, 21.736], [0.978, 2.322, 21.746], [8.951, 9.332, 21.539], [3.739, 7.573, 23.495], [2.399, 9.325, 15.521], [10.233, 0.61, 19.932], [0.298, 9.242, 12.798], [6.545, 4.065, 23.559], [3.702, 9.334, 21.54], [9.011, 5.9, 19.29], [5.314, 2.424, 17.46], [3.738, 4.071, 23.506], [5.115, 7.568, 22.03], [7.698, 5.816, 23.128], [6.388, 7.349, 15.608], [1.3, 7.572, 23.548], [8.954, 2.32, 21.547], [5.109, 0.57, 22.029], [7.172, 3.684, 16.84], [8.685, 4.574, 15.997], [7.888, 7.243, 18.317], [10.359, 0.572, 22.031], [4.953, 9.329, 17.655], [9.864, 5.697, 14.931], [3.972, 9.342, 19.43], [6.551, 7.567, 23.555], [1.527, 4.921, 19.065], [9.106, 0.373, 16.299], [7.698, 9.321, 23.125], [1.136, 0.749, 18.415], [7.647, 0.859, 19.067], [3.902, 6.861, 16.663], [2.448, 5.82, 23.125], [6.225, 9.319, 21.74], [2.446, 2.321, 23.134], [8.985, 4.071, 23.502], [10.322, 4.088, 19.927], [1.294, 0.569, 23.558], [9.982, 7.57, 19.974], [5.816, 5.197, 17.398], [3.643, 3.976, 15.651], [2.161, 2.264, 19.162], [8.985, 0.569, 23.504], [7.665, 9.58, 17.099], [2.18, 9.548, 18.66], [4.389, 6.221, 18.513], [6.542, 0.57, 23.554], [0.048, 5.922, 18.084], [3.736, 0.572, 23.502], [1.297, 4.073, 23.56], [10.363, 7.572, 22.027], [8.984, 2.296, 19.379], [5.181, 5.686, 15.472], [10.362, 4.069, 22.034], [2.403, 6.723, 18.79], [8.952, 5.822, 21.543], [8.99, 7.573, 23.496], [3.705, 5.817, 21.542], [2.447, 9.324, 23.124], [3.703, 2.324, 21.548], [5.11, 4.066, 22.034], [10.303, 9.698, 17.502], [6.226, 5.815, 21.743], [3.361, 2.872, 17.704], [4.984, 7.601, 19.851], [7.578, 1.702, 16.456], [6.186, 3.978, 15.011], [2.319, 1.322, 16.757], [4.539, 8.859, 15.569], [8.775, 9.74, 14.661], [0.814, 3.834, 14.483], [2.004, 0.511, 15.211], [7.03, 7.485, 12.456], [2.766, 1.674, 14.088], [10.0, 1.835, 17.657], [8.794, 9.281, 19.269], [7.8, 7.815, 16.587], [4.112, 6.365, 13.926], [1.96, 4.576, 15.595], [9.375, 7.341, 15.934], [1.727, 4.1, 17.286], [1.568, 2.775, 13.257], [2.421, 9.187, 11.057], [1.182, 7.805, 17.072], [7.963, 3.971, 18.768], [4.849, 2.277, 14.538]]}, "structure_after_r2SCAN": {"cell_angstrom": [10.5, 10.5, 29.0], "elements": "O O O O Si O Si O O O O O Si O O Si Si Si O Si Si O O O Si O Si O O Si O O O Si O O O O O Si Si O O Si O O O O O Si Si O O O O O O Si Si O Si O O O Si Si O O Si O O Si O Hf Hf O O O O O O O O O O O O Hf O O Hf Hf O O O Hf Hf O O Hf O Hf Hf O Hf Hf Hf Hf O O Hf O Hf O O O O O O O O O O Hf O O O O Hf Hf Hf Hf O O O O Hf O Hf O O Hf O O O O Eu O O Al O O O Eu Al O Al O O Al O Eu O Eu", "tags": "01001111001000010100011011110001001000001110110010001011111100011010110121211222221112211222122211121112112111222212111121112122211212222221211111111111111111111111", "positions_angstrom": [[7.958, 3.794, 7.8], [6.193, 8.535, 10.175], [5.118, 6.359, 5.5], [9.864, 5.05, 6.249], [2.824, 9.86, 9.642], [0.694, 2.901, 9.842], [3.467, 4.247, 11.194], [6.419, 10.138, 12.229], [9.252, 0.925, 7.951], [0.346, 1.408, 5.818], [4.79, 3.461, 11.822], [6.62, 9.999, 7.814], [1.799, 3.466, 8.762], [5.679, 4.941, 7.589], [5.818, 0.955, 5.641], [1.22, 8.318, 11.686], [1.825, 1.175, 6.496], [6.08, 8.597, 11.789], [1.164, 7.209, 6.707], [4.845, 2.131, 6.192], [5.746, 4.946, 5.956], [6.458, 3.539, 9.852], [6.934, 2.204, 12.131], [1.703, 10.051, 6.502], [0.914, 1.431, 10.525], [1.282, 5.983, 15.379], [7.994, 6.249, 12.009], [7.034, 4.925, 11.977], [5.318, 7.782, 7.83], [0.31, 5.913, 7.281], [3.46, 8.271, 6.155], [2.345, 3.858, 12.228], [8.858, 8.914, 8.98], [5.643, 9.071, 8.763], [5.299, 0.109, 15.402], [2.117, 8.838, 8.58], [7.311, 4.863, 5.491], [4.976, 3.59, 5.44], [1.847, 2.175, 7.784], [2.095, 8.552, 6.982], [9.472, 7.493, 9.586], [0.221, 0.484, 14.678], [7.798, 0.585, 10.164], [9.296, 1.217, 6.322], [9.178, 5.957, 13.04], [3.136, 3.854, 9.632], [4.357, 10.012, 9.081], [9.771, 6.56, 8.306], [8.452, 6.629, 10.496], [6.4, 3.652, 8.273], [5.002, 7.804, 6.23], [8.697, 2.614, 5.746], [0.289, 7.722, 10.508], [8.28, 0.032, 5.772], [10.39, 0.244, 10.093], [8.929, 0.572, 12.528], [3.875, 5.835, 11.249], [9.034, 0.017, 9.256], [7.544, 0.735, 11.756], [2.054, 7.211, 12.528], [6.719, 10.214, 6.177], [3.318, 1.574, 5.918], [5.481, 2.404, 7.702], [0.824, 1.562, 12.1], [9.839, 10.161, 13.52], [8.514, 4.124, 6.304], [2.344, 0.876, 9.919], [6.064, 8.851, 5.552], [6.364, 3.577, 11.441], [4.59, 8.228, 12.34], [1.253, 4.799, 8.013], [3.64, 6.866, 12.486], [6.215, 2.021, 21.566], [6.067, 0.26, 17.454], [7.68, 2.019, 22.958], [5.018, 0.19, 19.494], [3.672, 4.12, 18.918], [0.962, 5.522, 21.569], [0.963, 9.026, 21.565], [0.965, 2.025, 21.575], [8.938, 9.035, 21.368], [3.726, 7.275, 23.324], [2.359, 9.109, 15.356], [10.231, 0.352, 19.778], [0.287, 9.149, 12.706], [6.532, 3.767, 23.388], [3.69, 9.036, 21.369], [9.023, 5.588, 19.129], [5.276, 2.128, 17.198], [3.725, 3.773, 23.335], [5.102, 7.27, 21.859], [7.685, 5.518, 22.957], [6.414, 7.013, 15.493], [1.288, 7.274, 23.377], [8.941, 2.022, 21.376], [5.096, 0.272, 21.858], [7.182, 3.424, 16.691], [8.676, 4.357, 15.876], [7.893, 6.919, 18.161], [10.346, 0.275, 21.86], [4.925, 9.065, 17.484], [9.878, 5.478, 14.84], [3.991, 9.064, 19.263], [6.538, 7.27, 23.384], [1.532, 4.605, 18.944], [9.076, 0.128, 16.201], [7.685, 9.023, 22.954], [1.128, 0.494, 18.272], [7.645, 0.622, 18.832], [3.896, 6.562, 16.6], [2.435, 5.522, 22.954], [6.212, 9.021, 21.569], [2.433, 2.023, 22.963], [8.972, 3.774, 23.331], [10.309, 3.789, 19.775], [1.281, 0.272, 23.387], [10.0, 7.251, 19.806], [5.798, 4.887, 17.289], [3.647, 3.77, 15.473], [2.102, 2.053, 18.99], [8.972, 0.271, 23.333], [7.637, 9.293, 16.937], [2.193, 9.315, 18.539], [4.382, 5.913, 18.426], [6.529, 0.272, 23.383], [0.063, 5.586, 17.947], [3.723, 0.275, 23.331], [1.284, 3.776, 23.389], [10.35, 7.274, 21.856], [8.984, 2.021, 19.225], [5.168, 5.405, 15.394], [10.349, 3.771, 21.863], [2.418, 6.406, 18.723], [8.939, 5.524, 21.372], [8.977, 7.276, 23.325], [3.692, 5.519, 21.372], [2.434, 9.026, 22.953], [3.69, 2.027, 21.377], [5.097, 3.768, 21.863], [10.297, 9.468, 17.374], [6.214, 5.518, 21.572], [3.346, 2.613, 17.541], [4.999, 7.327, 19.7], [7.564, 1.458, 16.265], [6.211, 3.768, 14.884], [2.319, 1.066, 16.629], [4.506, 8.532, 15.342], [8.751, 9.555, 14.535], [0.787, 3.647, 14.41], [1.985, 0.295, 15.077], [7.1, 7.544, 12.452], [2.758, 1.464, 13.97], [10.001, 1.581, 17.512], [8.755, 8.984, 19.116], [7.798, 7.525, 16.455], [4.128, 6.302, 13.902], [1.977, 4.389, 15.474], [9.4, 7.114, 15.834], [1.773, 3.872, 17.136], [1.59, 2.632, 13.213], [2.447, 9.167, 11.05], [1.186, 7.559, 16.999], [7.977, 3.688, 18.603], [4.93, 1.993, 14.393]]}, "run_times": ["melt and quench of 2 cells with the learned potential PET-MAD, 64 runs (164 atoms): 2,429 to 6,359 s each on 4 vCPUs (AMD EPYC, Intel Xeon).", "r²SCAN relaxation in VASP, 128 runs (164 atoms): 1,006 to 4,947 s each on 16 vCPUs (AMD EPYC, Intel Xeon).", "HSE06 single point in VASP, 4 runs (164 atoms): 1,212 to 1,855 s each on 16 vCPUs (AMD EPYC)."]}